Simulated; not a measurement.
{"formula": "NpMgPd6", "space_group": "P4/mmm", "property": "orbital make-up of the electronic states", "method": {"name": "r²SCAN, with Löwdin's projections of the states", "program": "our DFT code", "known_error": "In our tests on 61 crystals, our DFT code and VASP agreed within 0.05 eV on a centre and 1 point on a share nine times in ten, but another choice of orbitals often changes a share by 10 to 60% of itself, and typically moves a centre by 0.1 eV, or by 0.3 for an early metal's d and 0.7 for a metal's p."}, "notes": ["Our DFT code projects the states on free atoms' orbitals, made orthogonal by Löwdin's method, and our own script averages over energy, so counts and shares are approximate.", "A shell's centre is the mean energy of the middle 80% of its filled states, over all its element's atoms, and its marks are the means around their 10% and 90% points. Its count includes its share of the bonds, so a formally empty shell has one too.", "Energies are from the Fermi level, and states are counted down to −12 eV, or −17 for Np 6d. A shell may have gaps between its marks, so its centre is a mean and needn't be a level. Weight in a distant band can pull a mark far out, and the centre too.", "In reality the 5f states of Np are much changed by spin–orbit coupling and by correlation, which are left out, so their figures are only a rough guide.", "Densities of states are of both spins, and are converged to about 5%, except beside narrow peaks and in dips. Those at the Fermi level are averaged over about 0.1 eV, so beside a steep edge they take in its tail.", "The rest of the states lies in shells that aren't named, such as most elements' outer s, or in no orbital, as between the atoms. Most metals' empty p shells aren't projected on, so their neighbours' counts and shares take in part of that weight.", "The d shell of Np is wide enough to take in part of the neighbours' states, so its weight in the filled states and at the Fermi level can be too high.", "The remaining notes are on the crystal's structure and ground state.", "A partly filled 5f shell has several states in r²SCAN, and a calculation can end in one that is up to 0.1 eV per atom above the lowest, with another gap and another ranking of the magnetic orders. In our tests, r²SCAN's volumes for metals with moments on uranium, plutonium or americium ran from 6% too small to 15% too large.", "The ground state's moments on neptunium are the spins alone, without the orbital moments that spin–orbit coupling brings. The real moments on neptunium, and their order, may be quite different, and in many such metals they vanish.", "DFT can miss strong correlation in the 5f bands of neptunium, so the real states at the Fermi level may be quite different.", "r²SCAN can give a metal moments that are too large, or that the real one lacks, and can choose the wrong order."], "caution": "The crystal's structure or ground state is in some doubt; see the notes after the results.", "values": {"filled_shells": {"Np 6d": {"electrons_per_atom": 2.7, "centre_eV": -3.15, "lower_mark_eV": -4.9, "upper_mark_eV": -0.6}, "Np 5f": {"electrons_per_atom": 3.9, "centre_eV": -1.43, "lower_mark_eV": -3.3, "upper_mark_eV": -0.6}, "Pd 4d": {"electrons_per_atom": 9.3, "centre_eV": -2.66, "lower_mark_eV": -4.4, "upper_mark_eV": -0.9}}, "states_at_the_fermi_level_per_eV_per_atom": 0.46, "mean_states_per_eV_per_atom_in_ranges_from_the_fermi_level": {"−1.5 to 0 eV": 1.32, "−0.3 to 0 eV": 0.8, "0 to 0.3 eV": 0.3, "0 to 1.5 eV": 0.55}, "shares_at_the_fermi_level_percent": {"Pd 4d": 54, "Np 6d": 12, "Np 5f": 9, "the rest": 25}, "states_at_the_fermi_level_per_eV_per_atom_of_its_element": {"Np 6d": 0.44, "Np 5f": 0.33, "Pd 4d": 0.33}}, "structure": {"cell": {"a": 4.073, "c": 7.896}, "sites": [["Np", "1a", 0, 0, 0], ["Mg", "1b", 0, 0, 0.5], ["Pd", "1c", 0.5, 0.5, 0], ["Pd", "1d", 0.5, 0.5, 0.5], ["Pd", "4i", 0, 0.5, 0.2566]], "relaxed_in": "r²SCAN", "starting_structure": "a calculated one from the Alexandria database"}, "ground_state": {"method": "r²SCAN", "program": "our DFT code", "energy_above_hull_meV_per_atom": 0, "magnetic_order": "antiferromagnetic", "kind_of_order_is_decided_in_this_method": false}, "notes_on_the_results": {"notes": ["Within 1.5 eV of the Fermi level the density of states, per eV and atom and averaged over about 0.1 eV, is highest (1.69) at −1.40 eV. Within 1.5 eV of the Fermi level it is lowest (0.19) at +1.00 eV.", "The remaining notes are on the crystal's structure and ground state.", "Its orders lie further apart than couplings of spins could put them, mostly by their fillings of the 5f orbitals, so the order is in doubt."]}, "run_times": {"this_property": ["Our DFT code, r²SCAN single point with density of states (16 atoms, 225 k-points, 1,296-point k-mesh for the density of states, spin-polarised): 2.7 min on 16 vCPUs (Intel Xeon)."]}}